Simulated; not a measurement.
{"formula": "Yb2Ru2O7", "space_group": "Fd-3m", "property": "dielectric response", "method": {"name": "PBEsol+U (U = 3.5 eV on Ru and 5.4 eV on Yb) perturbation theory, at 0 K, in its magnetic order and averaged over that order's domains", "program": "dft", "known_error": "In our tests of PBEsol on magnetic insulators, nearly all with a U, the electronic permittivity was typically 17% above the measured one (17 crystals, whose mean errors ran from 5 to 40%), and the static one typically 15% off, mostly too high, and at worst by about 43% (19, many measured at room temperature), but no tested crystal had a moment on a 4d or 5d metal."}, "notes": ["HSE06, or a U, can also open a gap in a crystal that is really a metal, and an insulator's response then doesn't apply to it.", "The indices and the reflectance, at normal incidence, hold well below the gap and above the vibrations, and the polarisability is by Clausius and Mossotti's relation.", "Tensors have x along a and y in the plane of a and b, and a Born tensor is that of the atom at its site's listed position, with a row for each direction of the field. An element's sites are numbered in the structure's order.", "The listed frequencies are harmonic, at Γ and transverse, with each degenerate set given once. Stability away from Γ wasn't calculated.", "The remaining notes are on the crystal's structure and ground state.", "r²SCAN binds trivalent Yb too weakly, by about 0.6 eV for each Yb atom beyond its usual error, and divalent YbCl₂ by 0.4, in our tests against measurement. It also puts Yb's filled 4f levels too high, which narrows the gap of a compound of divalent Yb or closes it.", "The magnetic orders were compared without spin–orbit coupling, which is strong on Ru, and can change which is lowest.", "r²SCAN can give a metal moments that are too large, or that the real one lacks, and can choose the wrong order."], "caution": "Some of these results are doubtful; see the notes after them.", "structure": {"origin_choice": 2, "cell": {"a": 10.084}, "sites": [["Yb", "16c", 0, 0, 0], ["Ru", "16d", 0.5, 0.5, 0.5], ["O", "8a", 0.125, 0.125, 0.125], ["O", "48f", 0.4139, 0.125, 0.125]], "relaxed_in": "r²SCAN", "starting_structure": "a calculated one from the Materials Project"}, "values": {"static_permittivity": 19.2, "electronic_permittivity": 7.45, "ionic_permittivity": 11.7, "refractive_index": 2.73, "principal_refractive_indices": [2.73, 2.73, 2.73], "birefringence": 0.0, "reflectance_below_the_gap": 0.215, "electronic_polarisability_Å3_per_formula_unit": 20.6, "static_permittivity_tensor": [[19.2, 0, 0], [0, 19.2, 0], [0, 0, 19.2]], "electronic_permittivity_tensor": [[7.45, 0, 0], [0, 7.45, 0], [0, 0, 7.45]], "born_charges_e": [{"site": "Yb", "mean": 3.81, "tensor": [[3.81, 0.04, 0.04], [0.04, 3.81, 0.04], [0.04, 0.04, 3.81]]}, {"site": "Ru", "mean": 4.8, "tensor": [[4.8, -0.79, -0.79], [-0.79, 4.8, -0.79], [-0.79, -0.79, 4.8]]}, {"site": "O1", "mean": -2.57}, {"site": "O2", "mean": -2.44, "tensor": [[-1.8, 0, 0], [0, -2.76, -1.17], [0, -1.17, -2.76]]}], "infrared_active_frequencies_cm-1": [118, 134, 251, 307, 404, 496, 588], "permittivity_that_each_adds": [5.18, 0.09, 0.37, 0.72, 2.72, 0.68, 1.96], "other_optical_frequencies_cm-1": [70, 93, 190, 227, 228, 252, 305, 337, 340, 379, 408, 443, 496, 507, 551, 596, 651, 729], "highest_polar_longitudinal_frequency_cm-1": 694}, "ground_state": {"method": "r²SCAN", "program": "dft", "energy_above_hull_meV_per_atom": 0, "magnetic_order": "antiferromagnetic", "kind_of_order_is_decided_in_this_method": false}, "notes_on_the_results": {"notes": ["In r²SCAN the gap is under 0.3 eV, so the crystal was relaxed again in PBEsol+U, with a U of 3.5 eV on Ru and 5.4 eV on Yb. These results are for that crystal, and the structure that is given is the one from which it began. The new cell is 1.6% smaller, and its gap on the k-mesh is 0.92 eV.", "The least direct gap is only 0.92 eV in PBEsol+U, whose gaps are usually too narrow, so the electronic permittivity and the figures that grow with it may be too large. In our tests r²SCAN's ε∞ was 7% above measurement in GaAs, but 29% in Cu₂O, whose band edge has d states.", "Of the 11.7 that the ions add to the mean permittivity, 5.18 comes from the vibration at 118 cm⁻¹ (kinetic energy 46% Yb, 42% Ru and 12% O), 2.72 from that at 404 cm⁻¹ (85% O) and 1.96 from that at 588 cm⁻¹ (90% O and 10% Ru). The polar vibrations' mean frequency, weighted by what each adds and taken over inverse squares, is 167 cm⁻¹.", "The lowest optical vibration's kinetic energy is 99% Yb, and the highest one's 100% O.", "The crystal has no gap in r²SCAN, and a separate run found one of 1.47 eV in HSE06. That gap is without spin–orbit coupling, which could narrow or close it.", "With so narrow a gap the electronic permittivity can be far off.", "The structure's symmetry forbids piezoelectricity.", "The remaining notes are on the crystal's structure and ground state.", "The magnetic order is undecided, since the lowest states are too close to rank with confidence.", "The magnetic order is in doubt, since the runs that ranked the orders may have filled the orbitals differently.", "In its magnetic order, a distortion shifts atoms by up to 0.02 Å, which is averaged out in the structure that is given.", "With an open 4f shell on Yb, the crystal may really have a gap: in our tests r²SCAN left none in NaYbS₂, to which HSE06 gave 2.2 eV."]}, "run_times": {"this_property": ["PBEsol+U single point, 5 runs (22 atoms, spin-polarised): from 41 s (3×3×3 k-mesh, light settings) to 4.3 min (144 k-points) on 4 vCPUs (AMD EPYC), summing to 9.5 min.", "PBEsol+U single point (22 atoms, 6×6×6 k-mesh, spin-polarised): 99 s on 16 vCPUs (AMD EPYC).", "PBEsol+U search for the lowest filling of the orbitals, 2 runs (22 atoms, 2×2×2 k-mesh, spin-polarised, light settings): 23 s to 2.9 min each on 4 vCPUs (AMD EPYC).", "PBEsol+U relaxation (22 atoms, 75 k-points, spin-polarised, 5 steps): 1.8 min on 16 vCPUs (AMD EPYC).", "PBEsol+U single point with band energies, 2 runs (22 atoms, 144 k-points, spin-polarised): 70 s (bands at 41 k-points) and 85 s (bands at 96 k-points) on 16 vCPUs (AMD EPYC).", "PBEsol+U DFPT Γ-point phonons, permittivity and Born charges with their ground state (22 atoms, 5×5×5 k-mesh, 6×6×6 k-mesh for the field's response in a reduced basis, spin-polarised): 34 min on 32 vCPUs (AMD EPYC).", "Together these used 21 vCPU-hours."]}}